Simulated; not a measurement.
{"formula": "Ba3Rh2Zn4", "space_group": "C2/m", "property": "electric field gradients and quadrupole couplings", "method": {"name": "r²SCAN", "program": "dft", "known_error": "In our tests on 74 crystals, 83 quadrupole couplings of various elements lay typically 10% from the measured ones, and within 25% four times in five, though small ones can be far off."}, "notes": ["The gradients are for atoms at rest. Vzz is the tensor's principal value of largest size. A coupling is the size of eQVzz/h, for the isotope's tabulated quadrupole moment Q (Stone, IAEA, INDC(NDS)-0833, 2021). A site's number counts its element's sites in the structure's order."], "caution": "Some of these results are doubtful; see the notes after them.", "values": {"sites": {"Ba1": {"Vzz_1e21_V_per_m2": -11.0, "asymmetry": 0.94, "isotope": "137Ba", "quadrupole_coupling_size_MHz": 62.6, "highest_NQR_line_MHz": 35.6}, "Ba2": {"Vzz_1e21_V_per_m2": 9.35, "asymmetry": 0.75, "isotope": "137Ba", "quadrupole_coupling_size_MHz": 53.4, "highest_NQR_line_MHz": 29.1}, "Rh": {"Vzz_1e21_V_per_m2": 3.93, "asymmetry": 0.51}, "Zn1": {"Vzz_1e21_V_per_m2": 5.21, "asymmetry": 0.28, "Vzz_axis": "at 73° to its shortest bond (to Rh)", "isotope": "67Zn", "quadrupole_coupling_size_MHz": 15.4, "highest_NQR_line_MHz": 4.54}, "Zn2": {"Vzz_1e21_V_per_m2": -7.72, "asymmetry": 0.66, "Vzz_axis": "towards a neighbouring Rh", "isotope": "67Zn", "quadrupole_coupling_size_MHz": 22.8, "highest_NQR_line_MHz": 6.37}}}, "structure": {"cell": {"a": 11.93, "b": 4.412, "c": 9.523, "beta": 110.74}, "sites": [["Ba", "2a", 0, 0, 0], ["Ba", "4i", 0.3889, 0, 0.3141], ["Rh", "4i", 0.3202, 0, 0.6941], ["Zn", "4i", 0.1622, 0, 0.4261], ["Zn", "4i", 0.274, 0, 0.9294]], "relaxed_in": "r²SCAN", "starting_structure": "a calculated one from the Alexandria database"}, "ground_state": {"method": "r²SCAN", "program": "dft", "energy_above_hull_meV_per_atom": 93, "magnetic_order": "none"}, "notes_on_the_results": {"notes": ["At Ba1, Ba2 and Rh, a coarser mesh of k-points may change the gradient by up to a quarter, or by 0.04 × 10²¹ V/m² where it is small.", "Where the asymmetry is near 1, Vzz's sign and axis say little."]}, "run_times": {"this_property": ["r²SCAN single point with electric field gradients, 2 runs (9 atoms): 28 s (810 k-points) and 2.1 min (1,920 k-points) on 16 vCPUs (Intel Xeon)."]}}